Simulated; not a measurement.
{"formula": "MgPd8Cu2", "space_group": "C2/m", "property": "orbital make-up of the electronic states", "method": {"name": "r²SCAN, with Löwdin's projections of the states", "program": "our DFT code", "known_error": "In our tests on 61 crystals, our DFT code and VASP agreed within 0.05 eV on a centre and 1 point on a share nine times in ten, but another choice of orbitals often changes a share by 10 to 60% of itself, and typically moves a centre by 0.1 eV, or by 0.3 for an early metal's d and 0.7 for a metal's p."}, "notes": ["Our DFT code projects the states on free atoms' orbitals, made orthogonal by Löwdin's method, and our own script averages over energy, so counts and shares are approximate.", "A shell's centre is the mean energy of the middle 80% of its filled states, over all its element's atoms, and its marks are the means around their 10% and 90% points. Its count includes its share of the bonds, so a formally empty shell has one too.", "Energies are from the Fermi level, and states are counted down to −12 eV. A shell may have gaps between its marks, so its centre is a mean and needn't be a level. Weight in a distant band can pull a mark far out, and the centre too.", "Densities of states are of both spins, and are converged to about 5%, except beside narrow peaks and in dips. Those at the Fermi level are averaged over about 0.1 eV, so beside a steep edge they take in its tail.", "The rest of the states lies in shells that aren't named, such as most elements' outer s, or in no orbital, as between the atoms. Most metals' empty p shells aren't projected on, so their neighbours' counts and shares take in part of that weight."], "structure": {"cell": {"a": 13.797, "b": 3.882, "c": 6.203, "beta": 107.07}, "sites": [["Mg", "2a", 0, 0, 0], ["Pd", "4i", 0.0965, 0, 0.4602], ["Pd", "4i", 0.1825, 0, 0.9156], ["Pd", "4i", 0.3585, 0, 0.8031], ["Pd", "4i", 0.4525, 0, 0.2708], ["Cu", "4i", 0.2725, 0, 0.3627]], "relaxed_in": "r²SCAN", "starting_structure": "a calculated one from the Alexandria database"}, "values": {"filled_shells": {"Pd 4d": {"electrons_per_atom": 9.4, "centre_eV": -2.52, "lower_mark_eV": -4.5, "upper_mark_eV": -0.5}, "Cu 3d": {"electrons_per_atom": 9.8, "centre_eV": -2.0, "lower_mark_eV": -3.7, "upper_mark_eV": -0.8}}, "states_at_the_fermi_level_per_eV_per_atom": 0.96, "mean_states_per_eV_per_atom_in_ranges_from_the_fermi_level": {"−1.5 to 0 eV": 1.82, "−0.3 to 0 eV": 1.34, "0 to 0.3 eV": 0.58, "0 to 1.5 eV": 0.32}, "shares_at_the_fermi_level_percent": {"Pd 4d": 85, "Cu 3d": 6, "the rest": 9}, "states_at_the_fermi_level_per_eV_per_atom_of_its_element": {"Pd 4d": 1.13, "Cu 3d": 0.3}}, "ground_state": {"method": "r²SCAN", "program": "our DFT code", "energy_above_hull_meV_per_atom": 18, "magnetic_order": "none"}, "notes_on_the_results": {"notes": ["Within 1.5 eV of the Fermi level the density of states, per eV and atom and averaged over about 0.1 eV, is highest (2.27) at −1.40 eV. Within 1.5 eV of the Fermi level it is lowest (0.24) at +0.50 eV."]}, "run_times": {"this_property": ["Our DFT code, r²SCAN single point with density of states (11 atoms, 600 k-points, 3,564-point k-mesh for the density of states): 1.8 min on 16 vCPUs (AMD EPYC)."]}}